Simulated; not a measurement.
{"formula": "C18H17ClN2O2", "space_group": "P-1", "property": "effective masses", "method": {"name": "r²SCAN+rVV10 without spin–orbit coupling or phonons, as the bare bands' conductivity masses, averaged over each edge's carriers at 300 K", "program": "The DFT code and BoltzTraP2 26.3.1"}, "notes": ["A carrier's mass is the harmonic mean over directions.", "The distance to the next band is the least at one k-point, among the states within 0.1 eV of the edge.", "A density-of-states mass gives the effective density of states at 300 K, and can lie under the conductivity mass where a band isn't parabolic.", "Values are capped at 50 mₑ. A heavier mass is only rough, and the interpolation's noise can make it far too light.", "Coordinates of k are in the reciprocal axes of the conventional cell."], "caution": "The crystal's structure or ground state is in some doubt; see the notes after the results.", "values": {"electron_mass_mₑ": 11, "electron_masses_by_direction_mₑ": {"at 18° from [011]": 4.7, "at 10° from [101]": 25, "at 26° from [110]": 37}, "electron_density_of_states_mass_mₑ": 9.8, "effective_density_of_conduction_states_at_300_K_per_cm3": 7.7e+20, "conduction_bottom_at": "near k = (0.37, 0.22, −0.25)", "distance_to_the_next_conduction_band_eV": 0.02, "hole_mass_mₑ": 21, "hole_masses_by_direction_mₑ": {"at 14° from b": 9.2, "at 14° from the normal to the ab plane": 49, "at 20° from a": "over 50"}, "hole_density_of_states_mass_mₑ": 13, "effective_density_of_valence_states_at_300_K_per_cm3": 1.1e+21, "valence_top_at": "zone-boundary point k = (0.5, 0, −0.5)", "distance_to_the_next_valence_band_eV": 0.0}, "structure": {"cell": {"a": 7.471, "b": 9.795, "c": 11.085, "alpha": 109.17, "beta": 99.77, "gamma": 96.19}, "sites": [["C", "2i", 0.0859, 0.3281, 0.4813], ["C", "2i", 0.0978, 0.3482, 0.2654], ["C", "2i", 0.1201, 1.0241, 0.374], ["C", "2i", 0.1203, 0.116, 0.2986], ["C", "2i", 0.1393, 0.8791, 0.3213], ["C", "2i", 0.1337, 0.0511, 0.1664], ["C", "2i", 0.1591, 0.8168, 0.1922], ["C", "2i", 0.1531, 0.9066, 0.1161], ["C", "2i", 0.1876, 0.6673, 0.1427], ["C", "2i", 0.2841, 0.3924, 0.891], ["C", "2i", 0.3115, 0.2451, 0.8857], ["C", "2i", 0.3588, 0.9323, 0.8484], ["C", "2i", 0.3483, 0.1505, 0.778], ["C", "2i", 0.377, 0.7866, 0.8207], ["C", "2i", 0.3719, 0.9998, 0.7559], ["C", "2i", 0.4083, 0.7039, 0.6996], ["C", "2i", 0.4052, 0.9173, 0.6349], ["C", "2i", 0.4221, 0.7716, 0.6087], ["H", "2i", -0.0221, 0.3051, 0.1836], ["H", "2i", 0.0598, 0.6876, 0.5132], ["H", "2i", 0.139, 0.4453, 0.5151], ["H", "2i", 0.1053, 0.067, 0.4743], ["H", "2i", 0.084, 0.4585, 0.3235], ["H", "2i", 0.1395, 0.8116, 0.3817], ["H", "2i", 0.1296, 0.1158, 0.1038], ["H", "2i", 0.1641, 0.2856, 0.5487], ["H", "2i", 0.1844, 0.6032, 0.2065], ["H", "2i", 0.1643, 0.86, 0.0151], ["H", "2i", 0.2223, 0.3554, 0.2265], ["H", "2i", 0.2982, 0.2173, 0.971], ["H", "2i", 0.3335, 0.9949, 0.9426], ["H", "2i", 0.3628, 0.7328, 0.8909], ["H", "2i", 0.3607, 0.1898, 0.6981], ["H", "2i", 0.4191, 0.5894, 0.6774], ["H", "2i", 0.415, 0.9671, 0.5618], ["O", "2i", 0.2492, 0.4651, 1.0103], ["O", "2i", 0.2889, 0.4434, 0.8055], ["N", "2i", 0.1094, 0.2606, 0.3489], ["N", "2i", 0.2206, 0.6107, 0.0281], ["Cl", "2i", 0.4561, 0.6707, 0.4551]], "relaxed_in": "r²SCAN+rVV10", "starting_structure": "a measured one from the Crystallography Open Database"}, "ground_state": {"method": "r²SCAN+rVV10", "program": "dft", "energy_above_hull_meV_per_atom": 272, "magnetic_order": "none"}, "notes_on_the_results": {"notes": ["Holes, whose edge lies at the zone-boundary point k = (0.5, 0, −0.5): 9.17 mₑ at 14° from b, 48.6 at 14° from the normal to the ab plane and 77 at 20° from a, with a harmonic mean of 21.0. Their density-of-states mass, with all bands and valleys, is 12.5 mₑ. At the edge's own wavevector, the next band lies 0.15 eV lower. Among the states within 0.1 eV of the edge, that vertical distance falls to zero.", "The remaining notes are on the crystal's structure and ground state.", "Its volume ends 8% smaller and its cell's a ends 8% shorter than in the measured structure from which it began. The calculation leaves out thermal and zero-point expansion.", "In our tests on crystals of molecules, so narrow a gap in r²SCAN+rVV10 was typically 25 to 40% narrower than HSE06's, which may itself be too narrow."], "on_the_method": {"known_error": "We have no test on crystals of molecules or on bands as narrow as its electrons' and holes', whose masses depend strongly on the functional, and whose real carriers often hop as small polarons."}}, "run_times": {"this_property": ["r²SCAN+rVV10 single point with band energies, 6 runs (80 atoms, 18 k-points): from 15 s (bands at 1 k-point) to 2.1 min (bands at 320 k-points) on 16 vCPUs, summing to 6.6 min.", "BoltzTraP2, band interpolation and Boltzmann transport (80 atoms, 4 bands, 483 irreducible k-points): 3 s on 4 vCPUs (AMD EPYC).", "Together these used 1.8 vCPU-hours."]}}